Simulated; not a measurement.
{"formula": "FePt3", "space_group": "Pm-3m", "property": "phonon-limited electrical resistivity", "method": {"name": "Harmonic phonons and their coupling to each spin's electrons by linear response in PBEsol, without spin–orbit coupling, and then the Boltzmann equation with the spins held in the ground state's order, whose result our own script scales to the converged plasma energies", "program": "dft", "known_error": "It leaves out magnons and disorder of the spins, and in our tests it gave 0.24 to 0.79 times the measured resistivities of seven magnets that are ordered at 300 K, and Fe's current a polarisation of 21%, against 77% measured in a film (arXiv:2412.20531)."}, "notes": ["The mesh of phonons stands for a supercell 12 Å wide.", "The resistivity that is given without an axis is the inverse of the conductivity's mean over directions, any mean free path is a mean too, and each plasma energy a root mean square.", "Magnons and disorder of the spins are left out. They add to the resistivity and mix the two spins' currents, the more so the nearer the ordering temperature is, which isn't calculated here. Spin–orbit coupling, which mixes the spins, is left out too, and may matter with Pt.", "A magnet's phonons are interpolated plainly, with no correction from the mesh for the Fermi surface, which can put λ a fifth or more off.", "These numbers are for spins that are held in order, which can itself make directions differ. If the real crystal orders only below 300 K, or not at all, then at 300 K its current isn't polarised, and any disordered moments may scatter more than the phonons do.", "It's in PBEsol since the DFT code's linear response in r²SCAN doesn't take magnets.", "The remaining notes are on the crystal's structure and ground state.", "A non-collinear magnetic order, of which none was calculated, may be lower.", "r²SCAN can give a metal moments that are too large, or that the real one lacks, and can choose the wrong order."], "caution": "Some of these results are doubtful; see the notes after them.", "structure": {"cell": {"a": 3.884}, "sites": [["Fe", "1a", 0, 0, 0], ["Pt", "3c", 0, 0.5, 0.5]], "relaxed_in": "r²SCAN", "starting_structure": "a measured one from the Crystallography Open Database"}, "values": {"resistivity_300K_microohm_cm": 22, "resistivity_by_axis_300K_microohm_cm": {"a": 19, "c": 28}, "current_weighted_mean_free_path_300K_nm": 5.5, "size_of_the_currents_spin_polarisation_percent": 0, "carriers_by_spin": {"each": {"plasma_energy_eV": 3.0, "states_at_fermi_level_per_eV_per_atom": 0.4, "electron_phonon_coupling_lambda": 0.3, "transport_electron_phonon_coupling": 0.33}}}, "measured": ["The measured Néel temperature is 160 K (quoted by Sternik et al., arXiv:1501.05550, 2015)."], "ground_state": {"method": "r²SCAN", "program": "dft", "energy_above_hull_meV_per_atom": 0, "magnetic_order": "antiferromagnetic"}, "notes_on_the_results": {"notes": ["The values aren't for the structure given, but for the one to which it relaxes again in PBEsol, where its volume is 2.3% smaller. The moments within its atoms' spheres are 9% below the ground state's.", "The two spins conduct alike along every direction, so the current isn't polarised.", "Any mean free path isn't scaled to the converged plasma energies, and its convergence wasn't checked. With an eighth of the points on the mesh for the Fermi surface, the resistivity differs by up to 6%. For any spin that carries much of the current, the full mesh's density of states is within 3% of the converged one. The phonons' own mesh wasn't refined. At q = (0.5, 0, 0), q = (0.5, 0, 0.25), q = (0.5, 0.5, 0) and q = (0.5, 0.5, 0.25) in the reciprocal axes of the cell that is given, where a distortion would double the magnetic cell, the phonons are merely interpolated, so an instability there could be missed.", "The remaining notes are on the crystal's structure and ground state.", "Learned potentials relaxed some other structures of this formula and put them higher, and DFT didn't calculate them, so one may still be lower.", "In its magnetic order, a distortion strains the crystal by up to 0.8%, which is averaged out in the structure that is given."]}, "run_times": {"this_property": ["PBEsol single point, 2 runs (8 atoms, spin-polarised): 7 s (72 k-points) and 15 s (810 k-points) on 4 vCPUs (AMD EPYC).", "PBEsol relaxation (8 atoms, 384 k-points, spin-polarised, 5 steps): 18 s on 4 vCPUs (AMD EPYC).", "PBEsol DFPT electron–phonon coupling with its ground state and Boltzmann resistivity (8 atoms, 486 k-points, 18-point q-mesh, 9,216-point fine k- and q-mesh, spin-polarised): 26 min on 60 vCPUs (AMD EPYC).", "Together these used 26 vCPU-hours."]}}